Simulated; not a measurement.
{"series": "The Σ81 (778)[1-10] symmetric tilt boundary in bcc crystals", "what_changes": "the crystal", "about": "These values are gathered from the members' own records, and the series may have further members that aren't given here. A pair of members is compared in the methods that have both. The methods disagree on it if two put it in opposite orders, each by more than any stated margin, and it's otherwise too close to tell if one is within that margin. Signs are counted likewise. A percentage is null where the mean size is within the margin. Agreement between methods doesn't show that they're right.", "quantities": [{"quantity": "the boundary's energy, in J/m²", "methods_and_checks": ["DFT at 0 K in the DFT code, on the lowest form that a search with potentials found, but for any that was set aside. r²SCAN relaxed it, and PBEsol and RPBE are single points, scaled to their own bulk volumes. The parted faces keep the boundary's repeat, with no larger reconstruction, and may keep part of the boundary. This sort missed its lab check, of clean boundaries in metals. The median of three of our higher-energy boundaries stood for a polycrystal. The energies were measured hot, and ours are at 0 K. Works of separation are unchecked."], "members": [{"member": "Mo", "r²SCAN": 2.105, "PBEsol": 2.052, "RPBE": 1.877}, {"member": "Ta", "note": "Few or none of the search's random starts led straight to this form, so a lower one may well exist. A lower candidate was set aside, since its grains had distorted to their middles or its relaxation hadn't ended. The grains are distorted even in their middles (an atom's neighbours lie up to 0.22 Å from their places), so the two boundaries interact. ", "r²SCAN": 1.344, "PBEsol": 1.4, "RPBE": 1.232}, {"member": "W", "r²SCAN": 2.689, "PBEsol": 2.564, "RPBE": 2.382}], "agreement": {"margin": 0.02, "all methods": {"on_each_member's_sign": {"agree": 3, "disagree": 0}, "on_each_pair's_order": {"agree": 3, "disagree": 0}}, "PBEsol against r²SCAN": {"on_each_member's_sign": {"agree": 3, "disagree": 0}, "on_each_pair's_order": {"agree": 3, "disagree": 0}, "mean_difference": -0.0407, "mean_absolute_difference_as_percent_of_the_mean_size": 3.8, "mean_absolute_difference_in_changes_between_members_as_percent_of_their_mean_size": 13.5}, "RPBE against r²SCAN": {"on_each_member's_sign": {"agree": 3, "disagree": 0}, "on_each_pair's_order": {"agree": 3, "disagree": 0}, "mean_difference": -0.216, "mean_absolute_difference_as_percent_of_the_mean_size": 10.5, "mean_absolute_difference_in_changes_between_members_as_percent_of_their_mean_size": 14.5}}}, {"quantity": "the work of separation, in J/m²", "methods_and_checks": ["DFT at 0 K in the DFT code, on the lowest form that a search with potentials found, but for any that was set aside. r²SCAN relaxed it, and PBEsol and RPBE are single points, scaled to their own bulk volumes. The parted faces keep the boundary's repeat, with no larger reconstruction, and may keep part of the boundary. This sort missed its lab check, of clean boundaries in metals. The median of three of our higher-energy boundaries stood for a polycrystal. The energies were measured hot, and ours are at 0 K. Works of separation are unchecked."], "members": [{"member": "Mo", "r²SCAN": 4.37, "PBEsol": 4.69, "RPBE": 3.77}, {"member": "Ta", "note": "Few or none of the search's random starts led straight to this form, so a lower one may well exist. A lower candidate was set aside, since its grains had distorted to their middles or its relaxation hadn't ended. The grains are distorted even in their middles (an atom's neighbours lie up to 0.22 Å from their places), so the two boundaries interact. ", "r²SCAN": 4.59, "PBEsol": 4.66, "RPBE": 3.95}, {"member": "W", "r²SCAN": 5.2, "PBEsol": 5.42, "RPBE": 4.53}], "agreement": {"margin": 0.04, "all methods": {"on_each_member's_sign": {"agree": 3, "disagree": 0}, "on_each_pair's_order": {"agree": 2, "disagree": 0, "too_close_to_tell": 1}}, "PBEsol against r²SCAN": {"on_each_member's_sign": {"agree": 3, "disagree": 0}, "on_each_pair's_order": {"agree": 2, "disagree": 0, "too_close_to_tell": 1}, "mean_difference": 0.203, "mean_absolute_difference_as_percent_of_the_mean_size": 4.3, "mean_absolute_difference_in_changes_between_members_as_percent_of_their_mean_size": 30.1}, "RPBE against r²SCAN": {"on_each_member's_sign": {"agree": 3, "disagree": 0}, "on_each_pair's_order": {"agree": 3, "disagree": 0}, "mean_difference": -0.637, "mean_absolute_difference_as_percent_of_the_mean_size": 13.5, "mean_absolute_difference_in_changes_between_members_as_percent_of_their_mean_size": 8.4}}}, {"quantity": "the excess volume, in Å³/Å²", "methods_and_checks": ["DFT at 0 K in the DFT code, on the lowest form that a search with potentials found, but for any that was set aside. r²SCAN relaxed it, and PBEsol and RPBE are single points, scaled to their own bulk volumes. The parted faces keep the boundary's repeat, with no larger reconstruction, and may keep part of the boundary. This sort missed its lab check, of clean boundaries in metals. The median of three of our higher-energy boundaries stood for a polycrystal. The energies were measured hot, and ours are at 0 K. Works of separation are unchecked."], "members": [{"member": "Mo", "r²SCAN": 0.25}, {"member": "Ta", "note": "Few or none of the search's random starts led straight to this form, so a lower one may well exist. A lower candidate was set aside, since its grains had distorted to their middles or its relaxation hadn't ended. The grains are distorted even in their middles (an atom's neighbours lie up to 0.22 Å from their places), so the two boundaries interact. ", "r²SCAN": 0.2}, {"member": "W", "r²SCAN": 0.32}]}]}